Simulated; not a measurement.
{"formula": "La3Co4Ge4", "space_group": "I-43m", "property": "magnetic moments under pressure", "method": {"name": "r²SCAN, from cells of slightly less and more volume with the shape and atoms relaxed, at 0 K", "program": "dft", "known_error": "In our tests of r²SCAN on three strongly magnetic metals, the net moment's fall with pressure was within 12% of the measured one in two of them, but three times too small in YFe₂, and in 29 crystals whose d ln m/d ln V was 1 or more, another meta-GGA found no magnetic order in half, and typically differed by a factor of two in the rest."}, "notes": ["The remaining notes are on the crystal's structure and ground state.", "r²SCAN puts the magnetic metals Cr, Fe and Co too low in energy beside many of their compounds, so one that has been made can seem unstable, most of all where that element is among its competing phases.", "r²SCAN can give a metal moments that are too large, or that the real one lacks, and can choose the wrong order."], "caution": "The crystal's structure or ground state is in some doubt; see the notes after the results.", "structure": {"cell": {"a": 7.443}, "sites": [["La", "6b", 0, 0.5, 0.5], ["Co", "8c", 0.1285, 0.1285, 0.1285], ["Ge", "8c", 0.3113, 0.3113, 0.3113]], "relaxed_in": "r²SCAN", "starting_structure": "a calculated one from the Alexandria database"}, "values": {"log_moment_slope_with_log_volume": 2.42, "hydrostatic_bulk_modulus_GPa": 95.6}, "ground_state": {"method": "r²SCAN", "program": "dft", "energy_above_hull_meV_per_atom": 40, "magnetic_order": "antiferromagnetic"}, "notes_on_the_results": {"notes": ["With 2% less and more volume (steps of 0.02 in ln V), and the shape and atoms relaxed, in the same magnetic order, the pressure changes by +2.01 and −1.81 GPa, which is a bulk modulus of 95.6 GPa.", "The integral of the spin density's size, which is 0.51 μB per atom, changes by −4.84% when squeezed and by +4.85% when stretched, so d ln m/d ln V is 2.42.", "The remaining notes are on the crystal's structure and ground state.", "Learned potentials relaxed some other structures of this formula and put them higher, and DFT didn't calculate them, so one may still be lower."]}, "run_times": {"this_property": ["r²SCAN relaxation in a fixed cell, 3 runs (22 atoms, 256 k-points, spin-polarised): from 22 s to 1.9 min (both of those: 3 steps) on 16 vCPUs, summing to 2.8 min."]}}